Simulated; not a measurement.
{"formula": "Ca16Mg12Pd", "space_group": "Cm", "property": "relaxed structure and formation energy", "method": {"name": "r²SCAN", "program": "dft", "known_error": "On alloys and other crystals with few anions or none in our tests, it missed measured formation enthalpies by 0.05 eV per atom and volumes by 1.5% on average. Its competing phases and elements may have used any of our builds. Put on one zero, their energies agreed within 0.13 meV per atom in nine of ten, but about one magnetic run in fifty ended in another state."}, "notes": ["The hull is built from a list of measured and predicted phases of these elements, in the same method. Most of those were relaxed by a learned potential and then loosely by DFT, which in a few left the potential's cell as it was.", "In our tests the cohesive energies of 22 transition metals missed by 0.4 eV per atom on average, and a compound carries its elements' errors in proportion.", "The states at the Fermi level are averaged over about 0.1 eV.", "A label such as Ca1 counts that element's sites, in the structure's order.", "The formation energy is relative to fcc Ca, hcp Mg and fcc Pd (ferromagnetic in r²SCAN, unlike the real metal; the moments lower that metal by about 10 meV per Pd atom).", "Our list of phases has no other structure of this formula, so none was compared."], "structure": {"cell": {"a": 12.353, "b": 17.244, "c": 10.629, "beta": 124.28}, "sites": [["Ca", "2a", 0, 0, 0], ["Ca", "2a", 0.0256, 0, 0.3674], ["Ca", "2a", 0.3049, 0, 0.0538], ["Ca", "2a", 0.4533, 0, 0.6624], ["Ca", "4b", 0.0266, 0.2937, 0.6564], ["Ca", "4b", 0.0586, 0.3866, 0.3791], ["Ca", "4b", 0.2141, 0.206, 0.0323], ["Ca", "4b", 0.3263, 0.329, 0.3463], ["Ca", "4b", 0.3529, 0.3441, 0.7627], ["Ca", "4b", 0.4464, 0.1425, 0.9342], ["Mg", "2a", 0.6566, 0, 0.1774], ["Mg", "2a", 0.8385, 0, 0.5566], ["Mg", "4b", 0.0063, 0.1917, 0.1688], ["Mg", "4b", 0.1015, 0.093, 0.7081], ["Mg", "4b", 0.1929, 0.1865, 0.5251], ["Mg", "4b", 0.2389, 0.4116, 0.9754], ["Mg", "4b", 0.2612, 0.0956, 0.3247], ["Pd", "2a", 0.7231, 0, 0.7281]], "relaxed_in": "r²SCAN", "before_relaxation": {"source": "a calculated one from the Alexandria database", "space_group": "Cm", "cell": {"a": 12.306, "b": 17.234, "c": 10.578, "beta": 124.04}, "sites": [["Ca", "2a", 0, 0, 0], ["Ca", "2a", 0.025, 0, 0.3666], ["Ca", "2a", 0.3072, 0, 0.0522], ["Ca", "2a", 0.4456, 0, 0.6649], ["Ca", "4b", 0.0273, 0.2953, 0.6578], ["Ca", "4b", 0.0585, 0.388, 0.3807], ["Ca", "4b", 0.2137, 0.2048, 0.0322], ["Ca", "4b", 0.327, 0.3291, 0.3477], ["Ca", "4b", 0.3535, 0.3437, 0.7601], ["Ca", "4b", 0.4499, 0.1448, 0.9392], ["Mg", "2a", 0.6575, 0, 0.178], ["Mg", "2a", 0.8407, 0, 0.5551], ["Mg", "4b", 0.0045, 0.1902, 0.1672], ["Mg", "4b", 0.1042, 0.0936, 0.7077], ["Mg", "4b", 0.1931, 0.1879, 0.5242], ["Mg", "4b", 0.2381, 0.4113, 0.9748], ["Mg", "4b", 0.2611, 0.0947, 0.3248], ["Pd", "2a", 0.7186, 0, 0.7222]]}}, "values": {"formation_energy_eV_per_atom": -0.068, "energy_above_hull_meV_per_atom": 72, "cohesive_energy_eV_per_atom": 2.07, "band_gap_eV": 0.0, "states_at_fermi_level_per_eV_per_atom": 0.74, "unenhanced_sommerfeld_coefficient_mJ_per_K2_per_mol_of_atoms": 1.74, "density_g_per_cm3": 1.85, "volume_Å3_per_atom": 32.25, "magnetic_order": "none", "dimensions_of_bonding": 3, "is_polar": true, "nearest_neighbours_Å": {"Mg–Pd": 2.88, "Ca–Pd": 2.99, "Mg–Mg": 3.05, "Ca–Mg": 3.4}, "neighbours": {"Ca1": "1 Pd at 2.99 Å, 4 Ca (2 at 3.42, 1 at 3.48 and 1 at 3.74 Å) and 6 Mg (2 at 3.44, 2 at 3.53 and 2 at 3.74 Å)", "Ca2": "12 Mg at 3.57 to 3.95 Å and 4 Ca (1 at 3.74, 2 at 3.77 and 1 at 4.37 Å)", "Ca3 and Ca5": "5 Mg at 3.46 to 3.76 Å and 7 Ca at 3.48 to 3.78 Å", "Ca4": "1 Pd at 3.00 Å, 4 Mg (2 at 3.41 and 2 at 3.55 Å) and 7 Ca (4 at 3.68 to 3.83 and 3 at 4.36 to 4.37 Å) [2 more Mg at 4.19 Å]", "Ca6": "5 Mg at 3.40 to 3.88 Å, 7 Ca at 3.57 to 4.14 Å and 1 Pd at 3.64 Å", "Ca7": "5 Mg at 3.40 to 3.64 Å and 7 Ca at 3.51 to 4.07 Å", "Ca8": "9 Mg at 3.47 to 4.08 Å and 6 Ca (4 at 3.50 to 3.77 and 2 at 4.26 to 4.28 Å)", "Ca9": "1 Pd at 3.04 Å, 5 Mg at 3.41 to 3.66 Å and 6 Ca at 3.42 to 3.80 Å", "Ca10": "5 Mg at 3.45 to 3.73 Å and 8 Ca at 3.63 to 4.28 Å", "Mg1": "3 Mg (2 at 3.23 and 1 at 3.33 Å) and 8 Ca at 3.45 to 3.81 Å", "Mg2": "1 Pd at 2.88 Å, 3 Mg (2 at 3.14 and 1 at 3.33 Å) and 7 Ca at 3.41 to 3.82 Å", "Mg3": "3 Mg (1 at 3.09, 1 at 3.14 and 1 at 3.27 Å) and 9 Ca at 3.51 to 4.05 Å [distorted icosahedron]", "Mg4 and Mg7": "3 Mg at 3.09 to 3.30 Å and 7 Ca at 3.40 to 3.72 Å", "Mg5": "3 Mg (1 at 3.12, 1 at 3.14 and 1 at 3.18 Å) and 8 Ca at 3.47 to 3.99 Å", "Mg6": "1 Pd at 2.95 Å, 3 Mg (1 at 3.05, 1 at 3.23 and 1 at 3.27 Å) and 8 Ca at 3.44 to 3.95 Å", "Pd": "3 Mg (1 at 2.88 and 2 at 2.95 Å) and 6 Ca (4 at 2.99 to 3.04 and 2 at 3.64 Å)"}, "lowest_mixture_of_other_formulas": [{"formula": "CaMg2", "space_group": "P6_3/mmc", "share_of_atoms": 0.621, "formation_energy_eV_per_atom": -0.131, "structure_is_from": "the Materials Project"}, {"formula": "Ca5Pd", "space_group": "Pnma", "share_of_atoms": 0.207, "formation_energy_eV_per_atom": -0.283, "structure_is_by_analogy": true}, {"formula": "Ca", "share_of_atoms": 0.172}], "energy_above_that_mixture_meV_per_atom": 72}, "notes_on_the_results": {"notes": ["DFT reaches this structure both by itself and after a learned potential has taken the relaxation's first steps. No distortion of lower symmetry was looked for, except any that an order of spins or orbitals brings, so the crystal may be unstable against one.", "No lower state came from starting with parallel or opposed spins."]}, "run_times": {"relaxation_and_ground_state": ["The learned potential PET-MAD, first guess at the structure, which DFT may not use (29 atoms): 23 s on 4 vCPUs (AMD EPYC).", "r²SCAN single point, 17 runs: from 18 s (29 atoms, 36 k-points, light settings) to 2.9 min (29 atoms, 16 k-points, spin-polarised) on 16 vCPUs (Intel Xeon), summing to 29 min.", "r²SCAN relaxation, 2 runs (29 atoms): 42 s (3×3×3 k-mesh, 4 steps) and 77 s (45 k-points, 5 steps) on 16 vCPUs (Intel Xeon).", "r²SCAN single point with band energies (29 atoms, 60 k-points, bands at 94 k-points): 2.4 min on 16 vCPUs (Intel Xeon).", "Together these used 8.8 vCPU-hours."]}}